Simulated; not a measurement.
{"material": "NbSi₂ on AlGaN₂(10-10)", "family": "contacts to nitride semiconductors", "design": {"semiconductor": "AlGaN2", "face": "(10-10)", "contact": "NbSi2"}, "name": "NbSi₂ on AlGaN₂(10-10)", "semiconductor": "AlGaN2", "semiconductor_face": "(10-10)", "contact": "NbSi2", "contact_structure": "CrSi₂ type", "contact_space_group": "P6_222", "spin": "none, so any magnetic order is left out", "terminating_element": null, "segregated_element": null, "method": "Periodic cells of alternating semiconductor and contact, each with two interfaces and its own orientation of the contact, which takes the strain. The learned potential PET-MAD chose each cell's endings and arrangement. Our DFT code then relaxed all but the semiconductor's middle in r²SCAN (PAW, 480 eV). A barrier joins r²SCAN's Fermi level to the bulk's HSE06 band edges through the electrostatic potential in that middle, with spin–orbit coupling in the valence edge. It is the named face's, and the interface energy is the mean of that face's and the opposite one's. The interface energy is against the bulk semiconductor and the strained contact, whose strain energy is the learned potential's, at the chemical potentials given, which are in the middle of any range that is left free, and against the pure element for any added atoms. That with no reservoir has each cell at the potentials that favour it least, of those that the two crystals allow with the difference between the two mixed elements held as given. A relaxation has settled once its forces are under 0.12 eV/Å and the next step promises under 0.03 eV, or once they are under 0.35 eV/Å and two steps have gained under 0.03 eV.", "check_against_measurements": {"summary": "This method failed its comparison with measurements on such contacts. Against published electron barriers of 13 contacts on GaN and AlN, it was 1.16 eV off (root mean square), though studies of n-type and p-type layers differ by more than that among themselves. Within one study, the difference between two contacts was 1.00 eV off, which is worse than the 0.42 eV of predicting none. AlGaN₂, BN, most compounds and interface energies are unchecked. That comparison came before the search was made to favour stoichiometric faces, and a rerun of most of its cases was still worse than predicting none. The calculated gaps of GaN and AlN are 3.15 and 5.61 eV, against a measured 3.43 (Liu et al., MRS Proceedings) and 6.02 (Physical Review B 82, 075208, 2010). So these values are this method's, and aren't known to be a real contact's.", "properties": {}}, "notes": ["with one cell, the barrier is that of the arrangement found, and another search could give a different one", "this face is nonpolar, but the ordered crystal's two sides differ, so the barrier is one side's, and is rough, as the potential's slope in the semiconductor's middle is followed in a straight line to the face", "every interface is clean and at 0 K; the search lets the outer 3 to 4 Å of each crystal mix, which for a reactive metal can take up most or all of the contact, as that may be only 11 Å thick", "the search is short and can miss the lowest arrangement, and the barriers have no image lowering or band bending", "the k-mesh is shifted to leave out the zone's centre, so states at a band's very edge aren't sampled; a negative barrier means that the Fermi level lies in the band, and its size is rough", "VASP supplied the band edges' small steps from the k-mesh to the true extrema, and the spin–orbit shift", "the two mixed elements' chemical potentials differ as the energies of formation of AlN and GaN do, or as nearly as the contact allows", "in choosing the cells, any more or less N than a stoichiometric face has was priced at whichever end of the semiconductor's range of chemical potentials favours it least", "AlGaN₂ is an ordered crystal, which stands for the alloy with equal parts"], "electron_barrier_eV": 1.42, "hole_barrier_eV": 2.77, "hse06_band_gap_eV": 4.18, "interface_energy_J_per_m2": 1.95, "interface_energy_with_no_reservoir_J_per_m2": 2.05, "values_are": "means over the cells", "cells_without_a_result": 0, "barrier_standard_error_eV": 0.27, "barrier_standard_error_is": "from the 0.27 eV by which such a contact's cells usually scatter", "chemical_potentials_against_the_elements_eV": {"Al": -2.6, "Ga": -0.65, "N": -0.65, "Nb": -0.8, "Si": -0.4}, "cells": [{"contact_face": "(10-10)", "contact_strains_percent": [6.3, -4.4], "area_angstrom2": 32.1, "formula": "Al18Ga20N38Nb10Si19", "electron_barrier_eV": 1.42, "hole_barrier_eV": 2.77, "interface_energy_J_per_m2": 1.95, "rough_electron_barrier_at_the_opposite_face_eV": 1.27, "k_mesh": [6, 4, 1], "largest_force_eV_per_angstrom": 0.024, "relaxation_settled": true, "thickest_mixed_layer_angstrom": 0.0, "contact_atoms": 29, "contact_atoms_over_3.6_angstrom_from_the_semiconductors": 18, "structure_from_the_learned_potential": {"lattice_angstrom": [[0.0, 5.098, 0.0], [-6.291, 0.0, 0.0], [0.137, 2.428, 39.679]], "species": ["Si", "Nb", "Nb", "Si", "Si", "Si", "Nb", "Si", "Ga", "N", "N", "Ga", "N", "Al", "Al", "N", "N", "N", "Ga", "Ga", "Al", "Al", "N", "N", "N", "N", "Ga", "Ga", "Al", "N", "Al", "N", "Ga", "N", "Ga", "N", "Al", "N", "Al", "N", "Ga", "N", "Ga", "N", "Al", "N", "Al", "N", "Ga", "N", "Ga", "N", "Al", "N", "Al", "N", "Ga", "N", "Ga", "N", "Al", "N", "Al", "N", "Ga", "N", "Ga", "N", "Al", "Al", "N", "N", "N", "Ga", "N", "Ga", "Al", "N", "Al", "N", "N", "Ga", "N", "Ga", "Nb", "Si", "Si", "Si", "Nb", "Nb", "Si", "Si", "Si", "Nb", "Si", "Si", "Si", "Nb", "Nb", "Si", "Si", "Si", "Nb", "Si", "Si"], "cartesian_positions_angstrom": [[-0.779, 4.328, -17.386], [-4.983, 0.519, -16.541], [-2.888, 3.126, -16.517], [-0.801, 1.813, -15.897], [-2.794, 0.522, -15.233], [-4.995, 2.946, -15.1], [-0.764, 4.311, -14.7], [-4.885, 0.654, -13.982], [-2.875, 2.742, -13.372], [-3.265, 0.691, -13.301], [-0.0, 0.518, -12.999], [-0.278, 2.465, -12.967], [-3.156, 3.224, -11.476], [-3.142, 5.115, -11.421], [-6.286, 5.045, -11.23], [-6.287, 3.171, -11.237], [-1.607, 0.572, -10.459], [-4.68, 0.565, -10.45], [-4.675, 2.525, -10.445], [-1.624, 2.538, -10.408], [-4.699, 5.095, -8.613], [-1.59, 5.1, -8.611], [-4.699, 3.202, -8.64], [-1.593, 3.208, -8.623], [0.0, 0.575, -7.741], [-3.145, 0.581, -7.708], [-6.287, 2.543, -7.728], [-3.151, 2.54, -7.691], [-6.29, 0.008, -5.901], [-6.291, 3.209, -5.921], [-3.145, 0.008, -5.885], [-3.146, 3.214, -5.899], [-1.573, 2.55, -4.994], [-1.573, 0.584, -4.994], [-4.718, 2.55, -4.994], [-4.718, 0.584, -4.994], [-4.718, 0.012, -3.178], [-4.718, 3.217, -3.178], [-1.573, 0.012, -3.178], [-1.573, 3.217, -3.178], [-6.291, 2.55, -2.27], [-6.291, 0.584, -2.27], [-3.145, 2.55, -2.27], [-3.145, 0.584, -2.27], [-3.145, 0.012, -0.454], [-3.145, 3.217, -0.454], [-6.291, 0.012, -0.454], [-6.291, 3.217, -0.454], [-4.718, 2.55, 0.454], [-4.718, 0.584, 0.454], [-1.573, 2.55, 0.454], [-1.573, 0.584, 0.454], [-1.573, 0.012, 2.27], [-1.573, 3.217, 2.27], [-4.718, 0.012, 2.27], [-4.718, 3.217, 2.27], [-3.145, 2.55, 3.178], [-3.145, 0.584, 3.178], [-6.291, 2.55, 3.178], [-6.291, 0.584, 3.178], [-6.291, 0.012, 4.994], [-6.291, 3.217, 4.994], [-3.145, 0.012, 4.994], [-3.145, 3.217, 4.994], [-1.571, 2.553, 5.901], [-1.573, 0.586, 5.914], [-4.723, 2.551, 5.885], [-4.714, 0.59, 5.897], [-4.696, 5.108, 7.682], [-1.573, 5.109, 7.712], [-4.742, 3.219, 7.722], [-1.58, 3.213, 7.755], [-6.257, 0.601, 8.59], [-3.184, 2.527, 8.604], [-3.148, 0.567, 8.634], [-0.001, 2.565, 8.643], [-6.21, 5.132, 10.34], [-3.221, 3.172, 10.416], [-3.102, 5.049, 10.433], [-0.012, 3.233, 10.602], [-1.492, 0.488, 11.229], [-1.68, 2.389, 11.283], [-4.664, 0.601, 11.376], [-4.693, 2.62, 11.578], [-0.742, 4.31, 12.902], [-4.736, 0.351, 13.19], [-2.638, 2.9, 13.597], [-0.609, 1.613, 14.063], [-4.862, 2.989, 14.666], [-2.725, 0.343, 14.812], [-0.636, 4.18, 15.611], [-2.761, 3.003, 16.216], [-4.85, 0.338, 16.186], [-0.644, 1.652, 16.869], [-4.857, 3.014, 17.486], [-2.742, 0.289, 17.51], [-0.648, 4.199, 18.222], [-4.85, 0.379, 18.945], [-2.748, 2.927, 18.944], [-0.654, 1.654, 19.675], [-2.745, 0.476, 20.392], [-4.87, 2.865, 20.357], [-0.659, 4.214, 21.036], [-4.837, 0.431, 21.683], [-2.756, 2.849, 21.64]]}, "structure_relaxed_in_r2scan": {"lattice_angstrom": [[0.0, 5.098, 0.0], [-6.291, 0.0, 0.0], [0.143, 2.444, 39.713]], "species": ["Si", "Nb", "Nb", "Si", "Si", "Si", "Nb", "Si", "Ga", "N", "N", "Ga", "N", "Al", "Al", "N", "N", "N", "Ga", "Ga", "Al", "Al", "N", "N", "N", "N", "Ga", "Ga", "Al", "N", "Al", "N", "Ga", "N", "Ga", "N", "Al", "N", "Al", "N", "Ga", "N", "Ga", "N", "Al", "N", "Al", "N", "Ga", "N", "Ga", "N", "Al", "N", "Al", "N", "Ga", "N", "Ga", "N", "Al", "N", "Al", "N", "Ga", "N", "Ga", "N", "Al", "Al", "N", "N", "N", "Ga", "N", "Ga", "Al", "N", "Al", "N", "N", "Ga", "N", "Ga", "Nb", "Si", "Si", "Si", "Nb", "Nb", "Si", "Si", "Si", "Nb", "Si", "Si", "Si", "Nb", "Nb", "Si", "Si", "Si", "Nb", "Si", "Si"], "cartesian_positions_angstrom": [[-0.811, 4.33, -17.409], [-5.007, 0.481, -16.505], [-2.904, 3.085, -16.55], [-0.84, 1.808, -15.897], [-2.812, 0.456, -15.194], [-4.988, 2.927, -15.103], [-0.744, 4.297, -14.719], [-4.902, 0.733, -13.979], [-2.837, 2.787, -13.4], [-3.288, 0.724, -13.277], [-0.003, 0.536, -12.988], [-0.268, 2.492, -12.997], [-3.154, 3.241, -11.458], [-3.143, 5.134, -11.428], [-6.288, 5.064, -11.239], [-6.288, 3.189, -11.231], [-1.606, 0.59, -10.441], [-4.682, 0.582, -10.434], [-4.675, 2.539, -10.46], [-1.624, 2.553, -10.427], [-4.698, 5.104, -8.621], [-1.592, 5.11, -8.62], [-4.699, 3.209, -8.631], [-1.592, 3.215, -8.618], [0.0, 0.582, -7.732], [-3.145, 0.588, -7.699], [-6.287, 2.549, -7.737], [-3.15, 2.547, -7.698], [-6.291, 0.009, -5.908], [-6.29, 3.209, -5.914], [-3.145, 0.009, -5.892], [-3.146, 3.214, -5.891], [-1.573, 2.55, -4.994], [-1.573, 0.584, -4.994], [-4.718, 2.55, -4.994], [-4.718, 0.584, -4.994], [-4.718, 0.012, -3.178], [-4.718, 3.217, -3.178], [-1.573, 0.012, -3.178], [-1.573, 3.217, -3.178], [-6.291, 2.55, -2.27], [-6.291, 0.584, -2.27], [-3.145, 2.55, -2.27], [-3.145, 0.584, -2.27], [-3.145, 0.012, -0.454], [-3.145, 3.217, -0.454], [-6.291, 0.012, -0.454], [-6.291, 3.217, -0.454], [-4.718, 2.55, 0.454], [-4.718, 0.584, 0.454], [-1.573, 2.55, 0.454], [-1.573, 0.584, 0.454], [-1.573, 0.012, 2.27], [-1.573, 3.217, 2.27], [-4.718, 0.012, 2.27], [-4.718, 3.217, 2.27], [-3.145, 2.55, 3.178], [-3.145, 0.584, 3.178], [-6.291, 2.55, 3.178], [-6.291, 0.584, 3.178], [-6.291, 0.012, 4.994], [-6.291, 3.217, 4.994], [-3.145, 0.012, 4.994], [-3.145, 3.217, 4.994], [-1.571, 2.554, 5.914], [-1.572, 0.588, 5.906], [-4.722, 2.55, 5.894], [-4.714, 0.59, 5.888], [-4.698, 5.11, 7.695], [-1.572, 5.112, 7.725], [-4.736, 3.22, 7.703], [-1.579, 3.214, 7.742], [-6.259, 0.606, 8.587], [-3.182, 2.539, 8.622], [-3.147, 0.579, 8.63], [0.006, 2.566, 8.652], [-6.227, 5.138, 10.368], [-3.231, 3.195, 10.412], [-3.103, 5.074, 10.462], [-0.008, 3.236, 10.515], [-1.496, 0.518, 11.25], [-1.666, 2.446, 11.311], [-4.678, 0.623, 11.381], [-4.732, 2.645, 11.563], [-0.803, 4.363, 13.004], [-4.753, 0.349, 13.203], [-2.646, 2.922, 13.605], [-0.632, 1.667, 14.17], [-4.876, 3.047, 14.697], [-2.747, 0.363, 14.856], [-0.652, 4.22, 15.696], [-2.796, 3.044, 16.272], [-4.882, 0.327, 16.25], [-0.679, 1.686, 16.911], [-4.888, 3.07, 17.533], [-2.762, 0.28, 17.551], [-0.683, 4.221, 18.252], [-4.873, 0.377, 18.991], [-2.769, 2.945, 18.989], [-0.677, 1.662, 19.707], [-2.758, 0.505, 20.419], [-4.886, 2.833, 20.392], [-0.671, 4.218, 21.075], [-4.86, 0.482, 21.71], [-2.778, 2.868, 21.699]]}}], "notes_on_the_results": {"notes": ["the search could add or remove atoms at the chemical potentials given, as if from a reservoir, and the interface energy includes what that gained; had the two crystals been their only source, with pure elements left over or the alloy's proportions shifted, the same cells would give 2.05 J/m², or less if those elements reacted in turn"]}, "run_times": ["structure search with the learned potential PET-MAD (105 atoms): 496 s on 16 vCPUs (Intel Xeon).", "r²SCAN relaxation in our DFT code (105 atoms): 276 s on 16 vCPUs (Intel Xeon).", "r²SCAN single point in our DFT code (105 atoms): 416 s on 16 vCPUs (Intel Xeon)."]}